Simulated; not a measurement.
{"formula": "Na4Ce3TbS8", "space_group": "R-3m", "property": "Bader charges", "method": {"name": "r²SCAN, with Bader's analysis of the density", "program": "our DFT code", "known_error": "In our tests on ten compounds of lanthanides with 4f in the core, our DFT code's charge on the lanthanide was 0.03 to 0.08 e higher than VASP's, and no other element's differed by more."}, "notes": ["A Bader charge is not an oxidation state: in a salt it's usually smaller, and in an alloy it also counts how the atoms share the space.", "Our own script averages the atoms' charges, and gives any maximum of the density on a bond between two like atoms of a non-metal or metalloid to those atoms.", "The remaining notes are on the crystal's structure and ground state.", "Tb is calculated as trivalent, with its 4f electrons held in the core, so their moment and levels are left out. Its PAW file is pslibrary's, regenerated with an added f projector that was set by agreement with VASP.", "r²SCAN leaves the 4f electron of trivalent Ce at the Fermi level, which can make an insulator a metal. A partly filled 4f shell has several states in r²SCAN, and a calculation can end in one that is up to 0.1 eV per atom above the lowest.", "Beside the open 4f shell of trivalent Ce, Eu or Yb, the gap in r²SCAN usually opens at the 4f levels, and was 4 to 8 times too narrow in our tests on five oxides.", "r²SCAN can choose the wrong magnetic order, or give one to a crystal that really has none."], "caution": "The crystal's structure or ground state is in some doubt; see the notes after the results.", "values": {"mean_charges_e": {"Na": 0.87, "Ce": 1.87, "Tb": 1.97, "S": -1.38}, "mean_basin_volumes_Å3": {"Na": 9.7, "Ce": 20.2, "Tb": 16.4, "S": 34.3}}, "structure": {"cell": {"a": 8.249, "c": 19.869}, "sites": [["Na", "3a", 0, 0, 0], ["Na", "9e", 0.5, 0, 0], ["Ce", "9d", 0.5, 0, 0.5], ["Tb", "3b", 0, 0, 0.5], ["S", "6c", 0, 0, 0.2455], ["S", "18h", 0.1626, 0.8374, 0.5774]], "relaxed_in": "r²SCAN", "starting_structure": "a calculated one from the Alexandria database"}, "ground_state": {"method": "r²SCAN", "program": "our DFT code", "energy_above_hull_meV_per_atom": 4, "magnetic_order_without_the_4f_moments_of_Tb": "ferromagnetic", "kind_of_order_is_decided_in_this_method": false}, "notes_on_the_results": {"notes": ["The remaining notes are on the crystal's structure and ground state.", "The magnetic order is undecided, since the lowest states are too close to rank with confidence.", "The gap depends on the order: in r²SCAN and on the same k-points, another state, with opposed spins and no net moment, has a gap that is 0.06 eV wider."]}, "run_times": {"this_property": ["Our DFT code, r²SCAN single point with Bader charges (16 atoms, 128 k-points, spin-polarised): 54 s on 16 vCPUs (Intel Xeon)."]}}